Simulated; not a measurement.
{"formula": "Hf5MnZn4", "space_group": "P4/mmm", "property": "magnetic ground state among collinear orders", "method": {"name": "r²SCAN", "program": "dft", "known_error": "On metals of V to Ni other than oxides and halides in our tests, it told rightly whether a magnet has a net moment or is an antiferromagnet in 82 of 96, made strong magnets' net moments 14% too large on average, and gave moments to 13 of 22 that have no magnetic order. Its competing phases and elements may have used any of our builds. Put on one zero, their energies agreed within 0.13 meV per atom in nine of ten, but about one magnetic run in fifty ended in another state."}, "notes": ["The values leave out spin–orbit coupling."], "values": {"magnetic_order": "none", "kind_of_order_is_decided_in_this_method": true, "net_moment_μB_per_formula_unit": 0.0}, "structure": {"cell": {"a": 3.244, "c": 16.403}, "sites": [["Hf", "1a", 0, 0, 0], ["Hf", "2g", 0, 0, 0.2037], ["Hf", "2g", 0, 0, 0.4089], ["Mn", "1d", 0.5, 0.5, 0.5], ["Zn", "2h", 0.5, 0.5, 0.1014], ["Zn", "2h", 0.5, 0.5, 0.3052]], "relaxed_in": "r²SCAN", "starting_structure": "a calculated one from the Open Quantum Materials Database"}, "ground_state": {"method": "r²SCAN", "program": "dft", "energy_above_hull_meV_per_atom": 19}, "notes_on_the_results": {"notes": ["This is the lowest state found from 11 collinear starts. With the two compared states relaxed and with the full k-points, this state lies 152 meV per Mn below parallel spins."]}}